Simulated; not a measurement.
{"formula": "Li5Pt2H9", "space_group": "I4/mcm", "property": "band gap under pressure", "method": {"name": "r²SCAN, from cells of slightly less and more volume with the shape and atoms relaxed, at 0 K", "program": "dft", "known_error": "In our tests of r²SCAN on nine mostly stiff crystals without moments, the gap's dE/d ln V was on average 1.0 eV from the measured one and its dE/dP 7 meV per GPa, though a soft crystal's error per GPa can be many times that."}, "notes": ["The slopes leave out spin–orbit coupling, which can change them."], "caution": "The crystal's structure or ground state is in some doubt; see the notes after the results.", "values": {"gap_slope_with_pressure_meV_per_GPa": -63.2, "gap_slope_with_log_volume_eV": 2.48, "least_direct_gap_slope_with_log_volume_eV": 1.13, "hydrostatic_bulk_modulus_GPa": 39.3}, "structure": {"cell": {"a": 8.314, "c": 8.465}, "sites": [["Li", "4c", 0, 0, 0], ["Li", "16l", 0.149, 0.649, 0.1581], ["Pt", "8h", 0.3421, 0.8421, 0], ["H", "4d", 0, 0.5, 0], ["H", "32m", 0.0743, 0.2283, 0.1353]], "relaxed_in": "r²SCAN", "starting_structure": "a calculated one from the Materials Project"}, "ground_state": {"method": "r²SCAN", "program": "dft", "energy_above_hull_meV_per_atom": 4, "band_gap_eV": 0.15, "band_gap_with_spin_orbit_eV": 0.17, "magnetic_order": "none"}, "notes_on_the_results": {"notes": ["With 1% less and more volume (steps of 0.01 in ln V), and the shape and atoms relaxed, the pressure changes by +0.40 and −0.38 GPa, which is a bulk modulus of 39.3 GPa. Each 1% of volume changes a by 0.32% and c by 0.35%.", "The r²SCAN gap changes by −25 meV when squeezed and by +25 meV when stretched, so dE/d ln V is 2.48 eV and dE/dP is −63.2 meV per GPa.", "The least direct gap changes by −11 meV when squeezed and by +11 meV when stretched, so its dE/d ln V is 1.13 eV and its dE/dP is −28.7 meV per GPa.", "The remaining notes are on the crystal's structure and ground state.", "In r²SCAN, a gap as narrow as this crystal's is often half the real one, or less."]}, "run_times": {"this_property": ["r²SCAN relaxation in a fixed cell, 5 runs (32 atoms, 5×5×5 k-mesh): from 7 s (1 step) to 13 s (5 steps) on 16 vCPUs (AMD EPYC), summing to 46 s.", "r²SCAN single point with band energies, 3 runs (32 atoms, 72 k-points, bands at 60 k-points): 10 to 11 s each on 16 vCPUs (AMD EPYC), summing to 31 s.", "Together these used 21 vCPU-minutes."]}}